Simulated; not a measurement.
{"formula": "BaYCuTe3", "space_group": "Cmcm", "property": "Seebeck coefficient against doping and temperature", "of": {"carriers": "holes"}, "method": {"name": "Boltzmann equation at a constant relaxation time, on HSE06's bands with spin–orbit coupling, as our own script fitted them to its levels and r²SCAN's", "program": "The DFT code and BoltzTraP2 26.3.1", "known_error": "In our tests on 16 doped crystals with gaps under 1 eV in r²SCAN, it missed 66 measured coefficients by 20 μV/K in the median, and nine in ten by under 70. Our checks add no k-points between the lines that a note describes, so a value can occasionally be off by several times what they show, above all where many bands cross near an edge, as in a supercell."}, "notes": ["Each mass is that of one parabolic band with as many holes and the same conductivity or Seebeck coefficient. Those are of the holes alone, and count the undoped crystal's own among them.", "The values without an axis are for grains of all orientations side by side.", "While one sign of carrier conducts, the coefficient depends on how the relaxation time changes with energy, and not on its length. The second set of values has scattering in proportion to the density of states, which in doped crystals missed measurements by more, nearly always falling short, and sometimes had the wrong sign.", "Doping only moves the Fermi level in the static crystal's bands, which is crude at 10²¹ per cm³. Phonon drag and polarons are left out, and whether the crystal can be so doped or so heated isn't calculated.", "The remaining notes are on the crystal's structure and ground state.", "r²SCAN+rVV10 puts Cu's and Ag's filled d levels too high, so such a compound's gap is typically 0.6 to 1.1 eV too narrow, and can close.", "With spin–orbit coupling a gap in r²SCAN+rVV10 is usually too narrow, so it needn't be nearer the real one than the gap without."], "caution": "Some of these results are doubtful; see the notes after them.", "structure": {"cell": {"a": 4.41, "b": 14.79, "c": 11.355}, "sites": [["Ba", "4c", 0, 0.2507, 0.25], ["Y", "4a", 0, 0, 0], ["Cu", "4c", 0, 0.5334, 0.25], ["Te", "4c", 0, 0.9306, 0.25], ["Te", "8f", 0, 0.3625, 0.5613]], "relaxed_in": "r²SCAN+rVV10", "starting_structure": "a measured one from the Crystallography Open Database"}, "values": {"net_doping_per_cm3": [1e+18, 1e+19, 1e+20, 1e+21], "seebeck_coefficient_microvolt_per_K": {"300 K": [364, 184, 82, 22], "600 K": [492, 301, 148, 43], "900 K": [535, 373, 197, 62]}, "seebeck_coefficient_with_scattering_by_density_of_states_microvolt_per_K": {"300 K": [295, 116, 30, 7], "600 K": [399, 208, 70, 12], "900 K": [438, 275, 111, 19]}, "seebeck_coefficient_by_axis_microvolt_per_K": {"a": {"300 K": [356, 176, 73, 27], "600 K": [478, 287, 139, 53], "900 K": [513, 364, 193, 75]}, "b": {"300 K": [381, 204, 96, 19], "600 K": [517, 325, 160, 39], "900 K": [549, 388, 204, 57]}, "c": {"300 K": [366, 186, 85, 18], "600 K": [496, 305, 150, 34], "900 K": [551, 375, 197, 51]}}, "conductivity_over_relaxation_time_1e18_per_ohm_m_s": {"300 K": [0.075, 0.69, 5.4, 38], "600 K": [0.061, 0.59, 5.2, 36], "900 K": [0.055, 0.52, 4.8, 35]}, "conductivity_over_relaxation_time_by_axis_1e18_per_ohm_m_s": {"a": {"300 K": [0.11, 0.99, 6.6, 46], "600 K": [0.08, 0.77, 6.2, 45], "900 K": [0.07, 0.65, 5.8, 43]}, "b": {"300 K": [0.038, 0.37, 3.8, 27], "600 K": [0.037, 0.37, 3.7, 26], "900 K": [0.037, 0.36, 3.5, 25]}, "c": {"300 K": [0.077, 0.72, 5.8, 41], "600 K": [0.064, 0.63, 5.6, 38], "900 K": [0.059, 0.56, 5.2, 36]}}, "undoped_seebeck_coefficient_microvolt_per_K": {"600 K": 4, "900 K": -21}, "undoped_seebeck_coefficient_with_scattering_by_density_of_states_microvolt_per_K": {"600 K": 72, "900 K": -49}, "undoped_seebeck_coefficient_by_axis_microvolt_per_K": {"a": {"600 K": -124, "900 K": -139}, "b": {"600 K": -52, "900 K": -31}, "c": {"600 K": 285, "900 K": 204}}, "undoped_conductivity_over_relaxation_time_1e18_per_ohm_m_s": {"600 K": 0.00047, "900 K": 0.016}, "undoped_conductivity_over_relaxation_time_by_axis_1e18_per_ohm_m_s": {"a": {"600 K": 0.00072, "900 K": 0.024}, "b": {"600 K": 0.00031, "900 K": 0.011}, "c": {"600 K": 0.00039, "900 K": 0.013}}, "undoped_carriers_of_each_sign_per_cm3": {"600 K": 3900000000000000.0, "900 K": 1.5e+17}, "fermi_level_below_the_valence_band_top_eV": {"300 K": [-0.04, 0.03, 0.16, 0.47], "600 K": [-0.15, -0.03, 0.13, 0.47], "900 K": [-0.3, -0.12, 0.09, 0.45]}, "conductivity_mass_in_electron_masses": {"300 K": [0.38, 0.41, 0.52, 0.75], "600 K": [0.47, 0.48, 0.54, 0.77], "900 K": [0.53, 0.54, 0.58, 0.81]}, "seebeck_mass_in_electron_masses": {"300 K": [0.36, 0.39, 0.62, 0.74], "600 K": [0.5, 0.51, 0.64, 0.71], "900 K": [0.6, 0.61, 0.67, 0.71]}, "highest_power_factor_over_relaxation_time_1e10_W_per_m_K2_s": {"300 K": 3.8, "600 K": 12, "900 K": 22}, "doping_at_that_power_factor_per_cm3": {"300 K": 2e+20, "600 K": 2e+20, "900 K": 3e+20}, "seebeck_coefficient_at_that_power_factor_microvolt_per_K": {"300 K": 68, "600 K": 109, "900 K": 136}, "with_a_coefficient_of_at_least_100_microvolt_per_K": {"highest_power_factor_over_relaxation_time_1e10_W_per_m_K2_s": {"300 K": 3.2}, "doping_at_that_power_factor_per_cm3": {"300 K": 5e+19}, "seebeck_coefficient_at_that_power_factor_microvolt_per_K": {"300 K": 101}}, "gap_of_these_bands_eV": 0.9}, "ground_state": {"method": "r²SCAN+rVV10", "program": "dft", "energy_above_hull_meV_per_atom": 0, "magnetic_order": "none"}, "notes_on_the_results": {"notes": ["The bands are r²SCAN's, corrected by a fit to HSE06's own levels at 36 k-points. Near the edges the fit misses a point that is left out of it by about 3 meV, on average.", "The bands have a gap of 0.90 eV, against a gap of 0.59 eV in r²SCAN with spin–orbit coupling. HSE06 was made self-consistent on a thin k-mesh, which can widen a narrow gap by about 0.05 eV.", "Within 0.3 eV of their top, the valence bands have maxima at Γ (one valley) and at Γ (one valley, 0.12 eV lower).", "The sums count the calculated bands' states within 1.2 eV of the band edges, with BoltzTraP2's limit on the Fermi function's argument (fd._FD_XMAX) set to 60. For the second set, our script finds the mean squared velocity at each energy in bins of 0.005 meV, on up to eight randomly shifted k-meshes.", "BoltzTraP2 interpolated the bands from 223 k-points that symmetry leaves distinct, and misses further points near the edges by about 1 meV. The crystal's lattice planes lie up to 11.4 Å apart, so each k-point near a band edge was put on a line of 12 across the zone, at right angles to those planes. As a check, the sums were repeated with lines of half as many, and with a Fourier series that is smoother from one line to the next, each time with other random shifts. That changes the given tables of Seebeck coefficients and conductivities by 3% or less, with a coefficient's size taken as at least 86 μV/K and at most 500.", "The undoped crystal's own electrons and holes change the coefficient by 10 μV/K or more up to 10¹⁸ per cm³ at 900 K, and the second set's often at heavier doping and lower temperature too. Those values hang on the gap, and on giving electrons and holes the same relaxation time.", "The undoped values hang on the gap, and the coefficient above all on the assumption that electrons and holes have the same relaxation time. At 600 K they hold only for a perfect crystal, since a real one's defects can outnumber so few carriers. At 300 K so few carriers cross the gap that they aren't given.", "The highest power factor is sought among the dopings of 10¹⁷ to 10²¹ per cm³ that give the coefficient the carriers' own sign, and leave the Fermi level within 0.5 eV of the gap. At 300 K its coefficient is under 100 μV/K in size, so the carriers' own conduction of heat would leave a poor thermoelectric."]}, "run_times": {"this_property": ["r²SCAN single point, 2 runs (12 atoms): 10 s (24 k-points) and 18 s (120 k-points) on 4 vCPUs (AMD EPYC).", "r²SCAN single point with band energies (12 atoms, 80 k-points, bands at 82 k-points): 15 s on 16 vCPUs (AMD EPYC).", "r²SCAN single point with band energies (12 atoms, 80 k-points, bands at 17 k-points): 11 s on 4 vCPUs (AMD EPYC).", "r²SCAN+SOC single point with band energies, 6 runs (12 atoms, 81 k-points): from 19 s (bands at 6 k-points) to 1.9 min (bands at 56 k-points) on 16 vCPUs, summing to 6.5 min.", "Gaussian-process model of a hybrid's correction to the bands, 3 runs: 1 s each on 4 vCPUs (AMD EPYC), summing to 3 s.", "HSE06+SOC single point with band energies, 3 runs (12 atoms, 12 k-points, light settings): from 1.9 min (bands at 9 k-points) to 2.9 min (bands at 12 k-points) on 32 vCPUs (AMD EPYC), summing to 6.7 min.", "BoltzTraP2, band interpolation and Boltzmann transport, 3 runs (12 atoms, 6 bands): from 6 s (223 irreducible k-points) to 7 s (182 irreducible k-points) on 4 vCPUs (AMD EPYC), summing to 19 s.", "BoltzTraP2, band interpolation and search for valleys (12 atoms, 6 bands, 117 irreducible k-points): 3 s on 4 vCPUs (AMD EPYC).", "Together these used 5.5 vCPU-hours."]}}